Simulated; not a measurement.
{"formula": "Eu4OI6", "space_group": "P6_3mc", "property": "effective masses", "method": {"name": "r²SCAN+rVV10 without spin–orbit coupling or phonons, as the bare bands' conductivity masses, averaged over each edge's carriers at 300 K", "program": "The DFT code and BoltzTraP2 26.3.1", "known_error": "We have no test on magnets or on bands as narrow as its holes', whose masses depend strongly on the functional, and whose real carriers often hop as small polarons."}, "notes": ["A carrier's mass is the harmonic mean over directions.", "The distance to the next band is the least at one k-point, among the states within 0.1 eV of the edge.", "A density-of-states mass is that of one band with both spins which would hold as many carriers.", "Spin–orbit coupling on its heavy atoms can change the masses markedly.", "The moments are held in their order, which a real crystal may have lost at 300 K. Another order, even of nearly the same energy, can halve or double a heavy mass.", "Values are capped at 50 mₑ. A heavier mass is only rough, and the interpolation's noise can make it far too light.", "r²SCAN+rVV10 puts europium's filled 4f states too high, so the holes here may be theirs where a real crystal's aren't.", "Coordinates of k are in the reciprocal axes of the conventional cell.", "The remaining notes are on the crystal's structure and ground state.", "r²SCAN can make the volume of a compound of divalent Eu 5% too small.", "r²SCAN puts europium's filled 4f states too high, so the real gap may be much wider than r²SCAN's.", "With spin–orbit coupling a gap in r²SCAN+rVV10 is usually too narrow, so it needn't be nearer the real one than the gap without.", "r²SCAN+rVV10 can choose the wrong magnetic order, or give one to a crystal that really has none."], "caution": "Some of these results are doubtful; see the notes after them.", "structure": {"cell": {"a": 10.336, "c": 7.951}, "sites": [["Eu", "2b", "1/3", "2/3", 0], ["Eu", "6c", 0.2062, 0.7938, 0.3893], ["O", "2b", "1/3", "2/3", 0.2961], ["I", "6c", 0.1343, 0.8657, 0.0115], ["I", "6c", 0.465, 0.535, 0.6956]], "relaxed_in": "r²SCAN+rVV10", "starting_structure": "a measured one from the Crystallography Open Database"}, "values": {"electron_mass_mₑ": 1.4, "electron_masses_by_direction_mₑ": {"in the ab plane": 1.6, "along c": 1.1}, "electron_density_of_states_mass_mₑ": 2.4, "effective_density_of_conduction_states_at_300_K_per_cm3": 9.6e+19, "conduction_bottom_at": "near k = (0.5, 0, 0.17)", "distance_to_the_next_conduction_band_of_its_spin_eV": 0.0, "distance_to_the_conduction_bottom_of_the_other_spin_eV": 0.56, "hole_mass_mₑ": "over 50", "hole_masses_by_direction_mₑ": {"in the ab plane": "over 50", "along c": "over 50"}, "hole_density_of_states_mass_mₑ": 18, "effective_density_of_valence_states_at_300_K_per_cm3": 1.9e+21, "valence_top_at": "K", "distance_to_the_next_valence_band_of_its_spin_eV": 0.0, "distance_to_the_valence_top_of_the_other_spin_eV": 2.67}, "ground_state": {"method": "r²SCAN+rVV10", "program": "dft", "energy_above_hull_meV_per_atom": 0, "magnetic_order": "ferromagnetic"}, "notes_on_the_results": {"notes": ["Holes, whose edge lies at K: 150 mₑ in the ab plane and 88 along c, with a harmonic mean of 120. Their density-of-states mass, that of one band with both spins which would hold as many carriers as all their valleys do, is 18.0 mₑ. At the edge's own wavevector, the next band of its spin lies 0.03 eV lower. Among the states within 0.1 eV of the edge, that vertical distance falls to zero. The other spin's edge lies about 2.67 eV lower.", "HSE06 puts the valence top near k = (0.5, 0, 0.17), so the holes' masses may differ from these.", "The gap of these bands, 1.24 eV, is well under HSE06's, 3.21, so their edges may be other states than the real ones, or have other shapes.", "The remaining notes are on the crystal's structure and ground state.", "The ground state's band edges weren't searched for again with spin–orbit coupling, so its gap with that may be too wide."]}, "run_times": {"this_property": ["r²SCAN+rVV10 single point with band energies, 8 runs (22 atoms, 96 k-points, spin-polarised): from 50 s (bands at 1 k-point) to 8.4 min (bands at 160 k-points) on 16 vCPUs (AMD EPYC), summing to 42 min.", "BoltzTraP2, band interpolation and Boltzmann transport (22 atoms, 62 bands, 199 irreducible k-points): 9 s on 4 vCPUs (AMD EPYC).", "Together these used 11 vCPU-hours."]}}